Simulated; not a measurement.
{"formula": "DySe", "space_group": "Fm-3m", "property": "orbital make-up of the electronic states", "method": {"name": "r²SCAN, with Löwdin's projections of the states", "program": "our DFT code", "known_error": "In our tests on 61 crystals, our DFT code and VASP agreed within 0.05 eV on a centre and 1 point on a share nine times in ten, but another choice of orbitals often changes a share by 10 to 60% of itself, and typically moves a centre by 0.1 eV, or by 0.3 for an early metal's d and 0.7 for a metal's p."}, "notes": ["Our DFT code projects the states on free atoms' orbitals, made orthogonal by Löwdin's method, and our own script averages over energy, so counts and shares are approximate.", "A shell's centre is the mean energy of the middle 80% of its filled states, over all its element's atoms, and its marks are the means around their 10% and 90% points. Its count includes its share of the bonds, so a formally empty shell has one too.", "Energies are from the Fermi level, and states are counted down to −17 eV. A shell may have gaps between its marks, so its centre is a mean and needn't be a level. Weight in a distant band can pull a mark far out, and the centre too.", "Densities of states are of both spins, and are converged to about 5%, except beside narrow peaks and in dips. Those at the Fermi level are averaged over about 0.1 eV, so beside a steep edge they take in its tail.", "The rest of the states lies in shells that aren't named, such as most elements' outer s, or in no orbital, as between the atoms. Most metals' empty p shells aren't projected on, so their neighbours' counts and shares take in part of that weight.", "The d shell of Dy is wide enough to take in part of the neighbours' states, so its weight in the filled states and at the Fermi level can be too high.", "These states are calculated without spin–orbit coupling, which would split Se 4p.", "The remaining notes are on the crystal's structure and ground state.", "Dy is calculated as trivalent, with its 4f electrons held in the core, so their moment and levels are left out. Its PAW file is pslibrary's, regenerated with an added f projector that was set by agreement with VASP."], "caution": "The crystal's structure or ground state is in some doubt; see the notes after the results.", "values": {"filled_shells": {"Dy 5d": {"electrons_per_atom": 2.3, "centre_eV": null, "lower_mark_eV": null, "upper_mark_eV": -0.3}, "Se 4p": {"electrons_per_atom": 4.5, "centre_eV": -5.37, "lower_mark_eV": -6.6, "upper_mark_eV": -4.4}}, "states_at_the_fermi_level_per_eV_per_atom": 0.47, "mean_states_per_eV_per_atom_in_ranges_from_the_fermi_level": {"−1.5 to 0 eV": 0.29, "−0.3 to 0 eV": 0.44, "0 to 0.3 eV": 0.48, "0 to 1.5 eV": 0.63}, "shares_at_the_fermi_level_percent": {"Dy 5d": 83, "Se 4p": 8, "the rest": 9}, "states_at_the_fermi_level_per_eV_per_atom_of_its_element": {"Dy 5d": 0.77, "Se 4p": 0.078}}, "structure": {"cell": {"a": 5.732}, "sites": [["Dy", "4a", 0, 0, 0], ["Se", "4b", 0.5, 0.5, 0.5]], "relaxed_in": "r²SCAN", "starting_structure": "a calculated one from the Materials Project"}, "ground_state": {"method": "r²SCAN", "program": "our DFT code", "energy_above_hull_meV_per_atom": 0, "magnetic_order_without_4f_moments": "none"}, "notes_on_the_results": {"notes": ["Part of Dy 5d lies far down, among the s bands, which pull its lower mark down to −11.2 eV, and can pull its centre too, which comes out at −3.98 eV, so neither is given as a value.", "Within 1.5 eV of the Fermi level the density of states, per eV and atom and averaged over about 0.1 eV, is highest (0.81) at the upper end of that range. Within 1.5 eV of the Fermi level it is lowest (0.15) at the lower end of that range.", "The remaining notes are on the crystal's structure and ground state.", "Learned potentials relaxed some other structures of this formula and put them higher, and DFT didn't calculate them, so one may still be lower."]}, "run_times": {"this_property": ["Our DFT code, r²SCAN single point with density of states (2 atoms, 11×11×11 k-mesh, 20×20×20 k-mesh for the density of states): 7 s on 4 vCPUs (AMD EPYC)."]}}